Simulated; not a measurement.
{"formula": "K2CaCr2O8·2H2O", "space_group": "P-1", "property": "orbital make-up of the electronic states", "method": {"name": "r²SCAN, with Löwdin's projections of the states", "program": "our DFT code", "known_error": "In our tests on 61 crystals, our DFT code and VASP agreed within 0.05 eV on a centre and 1 point on a share nine times in ten, but another choice of orbitals often changes a share by 10 to 60% of itself, and typically moves a centre by 0.1 eV, or by 0.3 for an early metal's d and 0.7 for a metal's p."}, "notes": ["Our DFT code projects the states on free atoms' orbitals, made orthogonal by Löwdin's method, and our own script averages over energy, so counts and shares are approximate.", "A shell's centre is the mean energy of the middle 80% of its filled states, over all its element's atoms, and its marks are the means around their 10% and 90% points. Its count includes its share of the bonds, so a formally empty shell has one too.", "What a shell has below the lowest energy that is counted, as in the 2s bands of N, O and F, is left out, so its count can be short.", "Energies are from the valence-band top, and states are counted down to −12 eV, or −17 for K 3p. A shell may have gaps between its marks, so its centre is a mean and needn't be a level. Weight in a distant band can pull a mark far out, and the centre too.", "The shares of the highest filled and the lowest empty state are means over any states that are degenerate with them. Those within 0.3 eV can differ, since a flatter band nearby can outweigh that state.", "The rest of the states lies in shells that aren't named, such as most elements' outer s, or in no orbital, as between the atoms. Most metals' empty p shells aren't projected on, so their neighbours' counts and shares take in part of that weight.", "The empty d shell of Ca is projected on for the shares, and not for the counts.", "The d shell of Ca is wide enough to take in part of the neighbours' states, so its weight in the filled states can be too high.", "The remaining notes are on the crystal's structure and ground state.", "In a chromate or an alkali metal's vanadate, the gap in r²SCAN can be too wide, as four were by 15 to 23% in our tests."], "structure": {"cell": {"a": 5.95, "b": 6.484, "c": 7.652, "alpha": 109.68, "beta": 95.81, "gamma": 109.93}, "sites": [["K", "2i", 0.358, 0.707, 0.2406], ["Ca", "1a", 0, 0, 0], ["Cr", "2i", 0.3239, 0.6492, 0.7561], ["O", "2i", 0.0666, 0.9669, 0.2918], ["O", "2i", 0.1115, 0.6752, 0.8758], ["O", "2i", 0.2427, 0.3657, 0.6166], ["O", "2i", 0.358, 0.8091, 0.6312], ["O", "2i", 0.4134, 0.2646, 0.0888], ["H", "2i", 0.0537, 0.1516, 0.6739], ["H", "2i", 0.1336, 0.1193, 0.4043]], "relaxed_in": "r²SCAN", "starting_structure": "a calculated one from the Open Quantum Materials Database"}, "values": {"filled_shells": {"K 3p": {"electrons_per_atom": 6.0, "centre_eV": -10.63, "lower_mark_eV": -10.7, "upper_mark_eV": -10.6}, "Cr 3d": {"electrons_per_atom": 3.9, "centre_eV": -3.21, "lower_mark_eV": -3.6, "upper_mark_eV": -2.9}, "O 2p": {"electrons_per_atom": 4.8, "centre_eV": -1.87, "lower_mark_eV": -4.6, "upper_mark_eV": -0.2}, "H 1s": {"electrons_per_atom": 0.3, "centre_eV": -6.64, "lower_mark_eV": -7.1, "upper_mark_eV": -4.0}}, "shares_within_0.3_eV_of_the_valence_band_top_percent": {"O 2p": 98, "Ca 3d": 1, "the rest": 1}, "shares_within_0.3_eV_of_the_conduction_band_bottom_percent": {"Cr 3d": 53, "O 2p": 39, "Ca 3d": 1, "the rest": 6}, "shares_of_the_highest_filled_state_percent": {"O 2p": 99, "the rest": 1}, "shares_of_the_lowest_empty_state_percent": {"Cr 3d": 52, "O 2p": 35, "H 1s": 1, "the rest": 11}}, "ground_state": {"method": "r²SCAN", "program": "our DFT code", "energy_above_hull_meV_per_atom": 0, "magnetic_order": "none"}, "notes_on_the_results": {"notes": ["The highest energy at which K 3p holds most of the states is −10.56 eV, and the next band begins 3.40 eV above that."]}, "run_times": {"this_property": ["Our DFT code, r²SCAN single point with density of states, 2 runs (19 atoms, 100 k-points, 800-point k-mesh for the density of states): 31 to 69 s each on 16 vCPUs.", "Of these, the runs added for the analysis of the shells (methods run: r²SCAN) used 8.3 vCPU-minutes.", "Of these, the runs added for the analysis of the band edges (methods run: r²SCAN) used 18 vCPU-minutes.", "A calculation may also rest on runs that weren't added for it."]}}